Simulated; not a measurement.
{"formula": "CoSbF5", "space_group": "C2/c", "property": "Mössbauer parameters", "of": {"nucleus": "121Sb"}, "method": {"name": "r²SCAN", "program": "dft", "known_error": "In our tests its isomer shifts missed 16 measured ones by 0.5 mm/s on average, and its quadrupole couplings missed 83 measured ones of various elements, three of them Sb's, by 10% in the median."}, "notes": ["The parameters are for atoms at rest. Velocities are for the γ ray of 37.13 keV. They are calculated without the U, on the structure and in the magnetic order that r²SCAN+U gave. The coupling is eQVzz, for the ground level's tabulated quadrupole moment Q of −543 mb (Stone, IAEA, INDC(NDS)-0833, 2021).", "The hyperfine field rests on the calculated magnetic order, leaves out its orbital and dipolar parts, and isn't given as a value. At Sb in Pd₂MnSb it was 15% too large (Phys. Rev. C 13, OSTI 7362589).", "The isomer shift is against InSb, from the density at the nucleus by a straight line that is fitted to the measured shifts of 16 sites. In our tests that line put InSb itself at +0.47 mm/s, and not at zero. How well it ranks similar crystals hasn't been tested.", "Spin–orbit coupling is left out, which can move the gradients at and beside Sb. In our tests it moved some heavy elements' by next to nothing, and Bi's in Bi₂Se₃ by over half.", "The gradients are those of the magnetic state, whose order, uneven filling of the orbitals or slight distortion can give a site a gradient or an asymmetry that the structure's symmetry forbids.", "The remaining notes are on the crystal's structure and ground state.", "In our tests on five chlorides and bromides, the gap in r²SCAN with a U was up to 1.5 eV too narrow. We have tested no fluoride, whose gap may be several eV too narrow.", "r²SCAN+U can choose the wrong magnetic order, or give one to a crystal that really has none."], "caution": "The crystal's structure or ground state is in some doubt; see the notes after the results.", "structure": {"cell": {"a": 6.971, "b": 7.317, "c": 7.425, "beta": 98.25}, "sites": [["Co", "4a", 0, 0, 0], ["Sb", "4e", 0, 0.455, 0.25], ["F", "4e", 0, 0.9097, 0.25], ["F", "8f", 0.1166, 0.25, 0.1313], ["F", "8f", 0.2137, 0.4264, 0.4847]], "relaxed_in": "r²SCAN+U (U = 2.3 eV on Co)", "starting_structure": "a calculated one from the Alexandria database"}, "values": {"sites": {"Sb": {"isomer_shift_mm_per_s": -7.54, "quadrupole_coupling_mm_per_s": 13.7, "Vzz_1e21_V_per_m2": -31.3, "asymmetry": 0.38, "Vzz_axis": "along b", "contact_hyperfine_field_T": null}}}, "ground_state": {"method": "r²SCAN+U", "program": "dft", "energy_above_hull_meV_per_atom": 68, "magnetic_order": "antiferromagnetic"}, "notes_on_the_results": {"notes": ["At Sb the calculation gives a contact hyperfine field of zero.", "By Löwdin's projections, Sb's valence shell holds 1.82 s and 1.45 p electrons, of which the p orbital along the axis of Vzz holds 0.62 electrons, and the two across it 0.42 each on average. These counts move charge from anions to cations, so they compare only between sites with like neighbours, and to about 0.03 electron. In our tests an imbalance of under 0.2 electron followed the gradient poorly. In a few test crystals an s electron was worth about −19 mm/s of shift, and a p electron +1.", "The remaining notes are on the crystal's structure and ground state.", "The electrons with a U may settle in several states, and this is the lowest that a search found in this cell."]}, "run_times": {"this_property": ["r²SCAN single point (14 atoms, 48 k-points, spin-polarised): 59 s on 4 vCPUs (AMD EPYC).", "r²SCAN single point, 2 runs (14 atoms, 225 k-points, spin-polarised): 66 to 73 s each on 16 vCPUs (AMD EPYC).", "r²SCAN single point with electric field gradients (14 atoms, 225 k-points, spin-polarised): 64 s on 16 vCPUs (AMD EPYC).", "Together these used 58 vCPU-minutes."]}}